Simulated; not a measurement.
{"formula": "SrBi2O6", "space_group": "P-31m", "property": "an insulator's quasiparticle gap, as photoemission measures it", "method": {"name": "G₀W₀, starting from the crystal as relaxed in r²SCAN", "program": "dft", "settings": {"start": "r²SCAN"}, "as_run": ["G₀W₀ from r²SCAN, by the DFT code, on the structure that r²SCAN relaxed in the DFT code, with the screening's full dependence on frequency and without spin–orbit coupling or phonons."], "by_quantity": ["band gap, least direct gap: G₀W₀ from r²SCAN"], "in_general": "One step of many-body perturbation theory corrects a starting functional's band edges for screened exchange and correlation. Excitons, phonons and spin–orbit coupling, which usually lower absorption edges, are left out. Started from r²SCAN it averaged 0.1 eV above 24 simple solids' measured gaps, and started from HSE06 0.3, scattering by 0.2. From r²SCAN, shallow filled d levels left gaps too narrow, by 1.4 eV in CuCl and 0.5 in ZnO, probably partly because our basis is incomplete. The DFT code calculates the quasiparticle levels. Our own scripts extrapolate them in plane waves and k-points, interpolate the corrections onto the crystal's denser bands, and for heavy atoms may estimate spin–orbit coupling from its effect in r²SCAN."}, "notes": ["G₀W₀ from r²SCAN, by the DFT code, on the structure that r²SCAN relaxed in the DFT code, with the screening's full dependence on frequency and without spin–orbit coupling or phonons."], "caution": "Some of these results are doubtful; see the notes after them.", "structure": {"cell": {"a": 5.571, "c": 5.369}, "sites": [["Sr", "1a", 0, 0, 0], ["Bi", "2d", "1/3", "2/3", 0.5], ["O", "6k", 0.3706, 0, 0.2831]], "relaxed_in": "r²SCAN", "starting_structure": "a measured one from the Crystallography Open Database"}, "values": {"band_gap_by_G₀W₀_from_r²SCAN_in_eV": 3.1, "least_direct_gap_by_G₀W₀_from_r²SCAN_in_eV": 3.33, "excess_of_the_least_direct_gap_over_the_band_gap_by_G₀W₀_from_r²SCAN_in_eV": 0.22}, "notes_on_the_results": {"notes": ["Band gap by G₀W₀: 3.10 eV, indirect, from a point near k = (0.33, 0.33, 0.2) to Γ. The least direct gap is 3.33 eV, at Γ. Here k is in the reciprocal axes of the conventional cell.", "In r²SCAN, G₀W₀'s two edge states lie 1.78 eV apart. With bare exact exchange in place of r²SCAN's exchange and correlation they would lie 10.0 eV apart, so screening takes back 6.9 eV. The quasiparticles' weights Z are 0.72 at the top and 0.79 at the bottom.", "Convergence: 36 k-points, with the screening and the empty bands cut off at 100 eV, give an unconverged 2.96 eV. Extrapolating the mesh, from 24 and 36 points, changes that by +0.01 eV. Extrapolating the basis, by runs with harder PAW files and cutoffs of up to 260 eV on a coarser mesh, and by a remainder that is fitted to higher cutoffs in small cells, changes it by +0.13 eV. An edge lies between the mesh's points, where the correction is interpolated. The numerical error is about ±0.06 eV, mostly from the basis.", "Spin–orbit coupling widens r²SCAN's gap by 0.03 eV, and with its effect on each edge G₀W₀ would give about 3.14 eV."], "on_the_method": {"caveats": ["An edge lies between the mesh's points, where the correction is interpolated. The numerical error is about ±0.06 eV, mostly from the basis."], "uncertainty_of_the_calculation": {"band gap": "0.06 eV"}}}, "run_times": {"this_calculation": ["G₀W₀@r²SCAN quasiparticle energies with their ground state, 6 runs (9 atoms): from 7 s (3 k-points, 366 bands, 100 eV screening cutoff) to 24 s (3 k-points, 1,420 bands, 260 eV screening cutoff) on 4 vCPUs, summing to 87 s.", "r²SCAN single point with band energies (9 atoms, 80 k-points, bands at 11 k-points): 6 s on 4 vCPUs (Intel Xeon 6975P-C).", "r²SCAN+SOC single point with band energies (9 atoms, 80 k-points, with a search for the band edges over many further k-points): 10 s on 16 vCPUs (AMD EPYC).", "Together these used 8.9 vCPU-minutes."]}}